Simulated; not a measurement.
{"step": "Al(CH3CH(CH2)CH3)2Cl* → Al(CH3CH(CH2)CH3)Cl* + CH3CH(CH2)CH3*", "abbreviations": {"CH3CH(CH2)CH3": "isobutyl, C4H9"}, "face": "η₂-CuAl(001)", "about": "Part of a network of reactions for the thermal atomic layer deposition of CuAl on itself. The slab was cut from the crystal at rev-vdW-DF2's lattice (a = 12.064, b = 4.085, c = 6.914 Å), and is 11.3 Å thick, with its lowest 70% of atoms held and Al and Cu outermost. That cell is monoclinic, with β = 124.9°. In rev-vdW-DF2 it had the lowest surface energy of 43 endings of 6 low-index faces that aren't polar, each in its smallest cell, at chemical potentials midway between those of the film's equilibria with its two neighbouring solids. In rev-vdW-DF2's tests of this slab with Cl, CO and an adatom, a finer k-mesh than the energies' moved an energy of adsorption by up to 0.02 eV (1.6%), a wider cell (where the site was the same) by 0.01 eV (1.1%), and more held layers by 0.05 eV (3.6%), where the percentages are of those energies' mean size. The film is taken to be this form of the crystal, though it may grow in another, or be amorphous.", "method": "Plane-wave PAW DFT in our DFT code. rev-vdW-DF2 made the structures and vibrations, from starts that learned potentials proposed, and r²SCAN+rVV10, optB88-vdW and RPBE are single points on those structures. optB88-vdW is close kin to rev-vdW-DF2, so their agreement shows little, and RPBE has no dispersion, so it binds large fragments too weakly. A star marks what is adsorbed. Each fragment is alone in its cell on a clean face, where a film that grows is crowded and rough. Energies are electronic, with no zero-point energy unless they say so. The slab is Al72Cu66, with its lowest 96 atoms held, in a cell of 1.48 nm² by 30 Å, with a dipole correction. Its k-mesh is 2×2 shifted for structures and 3×3 shifted for energies, which are extrapolated from a Gaussian smearing of 0.2 eV. Each energy had a search for lower electronic states. rev-vdW-DF2's also tested for a magnet, and the other methods have spin only where it found one. Wavenumbers are with the slab held still, so by the reduced mass the stretch of a bond to one of its atoms is too low, by up to about half where that atom is much the lighter. Reactants and products are each at their lowest found, and apart, from runs that aren't among those timed here. Free molecules and solids were relaxed in rev-vdW-DF2 too, in cells and meshes of their own, and each method has one cutoff for them and the slab. Atoms count as bonded within 1.22 times the sum of their covalent radii plus 0.1 Å, and hollows of different stacking aren't told apart.", "search": "The learned potential PET-MAD began 18 scans and 40 guesses with the bonds half made, and refined the lowest, which it also tried at 24 other places. Another learned potential climbed from 32 copies of the lowest tops. DFT tried 5 of the lowest paths, and a lower one may exist. Moves between sites and conformers are taken to be faster than the step. One calculator jumped between all these structures, which is the likely cause of any warning on its trajectory's energy.", "known_errors": ["Against 15 barriers of small molecules on Ru, Rh, Ir and NiAl, derived from measurements (three are those of functionals that match molecular beams, one of them RPBE), the mean absolute error was 0.41 eV (46% of the mean size) in rev-vdW-DF2, 0.50 (55%) in r²SCAN+rVV10, 0.35 (39%) in optB88-vdW and 0.16 (18%) in RPBE. On average rev-vdW-DF2 put the 7 from the gas 0.56 eV (77%) too low, the 5 splittings on the surface 0.29 eV (31%) too low and the 3 recombinations 0.28 eV (22%) too high. In rev-vdW-DF2, 29 differences between them of over 0.2 eV (0.87 on average) were 58% off, and 86% had the right sign. So rev-vdW-DF2 missed our pass mark (0.2 eV and 25%, with differences under 50% off and 85% right in sign). RPBE met it. Trends between faces are barely tested. No measured case had a halogen, a precursor or a large ligand, or was on Mo or a silicide.", "In all 26 whole reactions that were checked against tabulated enthalpies (of metal halides, carbonyls and RuO₄), all four methods put the way from the gaseous precursor to the film too far uphill, by a mean 1.6 to 1.9 eV a molecule (47% to 57% of the mean size). Their spread doesn't show this error, and how it's shared among the steps is unknown.", "A random 162 steps were searched again on PET-MAD alone, about three times as hard and from another seed. In rev-vdW-DF2 its top was over 0.1 eV lower (about 14% of a typical barrier) in 24, and that much higher in 11. Only 10 of the lower ones were converged saddles that lead to the products, and those were at most 0.5 eV lower.", "As a test of the program alone, VASP made r²SCAN+rVV10 single points on the same structures for 1099 steps of smaller fragments without spin. Its barriers differed from our DFT code's by a mean 0.004 eV (0.6% of their mean size), and by at most 0.03."], "outcome": "In DFT a rough band between a minimum of the reactants and one of the products showed no saddle above both, so the top is the highest minimum on it.", "top_above_the_reactants_eV": {"rev-vdW-DF2": 0.15, "r²SCAN+rVV10": 0.16, "optB88-vdW": 0.17, "RPBE": -0.05, "range": "0.22 eV, 166% of their mean size (0.02 eV without RPBE)"}, "top_above_the_free_molecule_eV": {"rev-vdW-DF2": -1.81, "r²SCAN+rVV10": -1.91, "optB88-vdW": -1.96, "RPBE": -0.38, "range": "1.58 eV, 104% of their mean size (0.15 eV without RPBE)", "signs": "agree"}, "reaction_energy_eV": {"rev-vdW-DF2": -0.17, "r²SCAN+rVV10": -0.04, "optB88-vdW": -0.16, "RPBE": -0.48, "range": "0.44 eV, 207% of their mean size (0.13 eV without RPBE)", "signs": "agree"}, "rates": {"about": "By transition-state theory, at kT/h over the highest in free energy of the top and the two sides, with no tunnelling, diffusion or count of equivalent paths. Where two fragments meet, a constant is per site, and is to be multiplied by both coverages. The adsorbate's atoms vibrate harmonically on a rigid slab, with imaginary modes and those under 50 cm⁻¹ raised to that, which understates the entropy of what is loosely bound.", "°C": [200, 300, 400], "forward": {"rev-vdW-DF2_zero_point_change_to_the_top_eV": 0.01, "rev-vdW-DF2_prefactor_over_the_top_at_300_°C_per_s": "5.5e+13", "log10_rate_constant_per_s": {"rev-vdW-DF2": [12.0, 12.4, 12.6], "r²SCAN+rVV10": [11.8, 12.2, 12.5], "optB88-vdW": [11.7, 12.2, 12.5], "RPBE": [13.0, 13.1, 13.1], "range": [1.3, 0.9, 0.6], "range_without_RPBE": [0.3, 0.2, 0.1]}}, "backward": {"rev-vdW-DF2_zero_point_change_to_the_top_eV": -0.01, "rev-vdW-DF2_prefactor_over_the_top_at_300_°C_per_s": "1.9e+13", "log10_rate_constant_per_s": {"rev-vdW-DF2": [9.9, 10.6, 11.0], "r²SCAN+rVV10": [11.1, 11.5, 11.9], "optB88-vdW": [9.7, 10.4, 10.9], "RPBE": [7.6, 8.5, 9.2], "range": [3.5, 3.0, 2.7], "range_without_RPBE": [1.4, 1.1, 1.0]}}, "from_the_gas": {"about": "Of an ideal gas that is trapped at every collision, and then either leaves or takes this step, on 15 sites a nm².", "collisions_per_site_and_s_at_10_Pa": [6100.0, 5500.0, 5100.0], "log10_chance_per_collision": {"rev-vdW-DF2": [0.0, 0.0, 0.0], "r²SCAN+rVV10": [0.0, 0.0, 0.0], "optB88-vdW": [0.0, 0.0, 0.0], "RPBE": [-2.6, -3.0, -3.3], "range": [2.6, 3.0, 3.3], "range_without_RPBE": [0.0, 0.0, 0.0]}}}, "in_rev-vdW-DF2": {"apart": {"Al(CH3CH(CH2)CH3)2Cl*": "Al to 1 Al and 1 Cu; Cl to 1 Al", "Al(CH3CH(CH2)CH3)Cl*": "Al to 2 Al and 1 Cu; Cl to 1 Al", "CH3CH(CH2)CH3*": "C to 1 Al"}, "along_the_path": {"before": {"eV_against_the_top_on_the_structures_mesh": -0.05, "parting_Al1–C15_Å": 2.29, "bonded": "Al to 2 Al and 1 Cu; C to 1 Al; Cl to 1 Al"}, "top": {"eV_against_the_top_on_the_structures_mesh": 0.0, "parting_Al1–C15_Å": 3.18, "bonded": "Al to 1 Al and 1 Cu; C to 1 Al; Cl to 1 Al"}, "after": {"eV_against_the_top_on_the_structures_mesh": 0.0, "parting_Al1–C15_Å": 3.18, "bonded": "Al to 1 Al and 1 Cu; C to 1 Al; Cl to 1 Al"}}, "at_the_top": {"bonds_to_the_slab_Å": {"Al1–Cu(s)": [2.29], "Al1–Al(s)": [2.99], "C15–Al(s)": [2.03], "Cl28–Al(s)": [2.47]}, "own_bonds_Å": {"Al1–C2": 1.97, "C2–C5": 1.54, "C5–C7": 1.53, "C5–C11": 1.53, "C15–C18": 1.54, "C18–C20": 1.53, "C18–C24": 1.53, "Al1–Cl28": 2.3}, "bader_charge_e": -0.5, "bader_charges_e": {"Al1": 1.89, "C2": -0.68, "C5": 0.08, "C7": 0.03, "C11": 0.01, "C15": -0.64, "C18": 0.08, "C20": 0.02, "C24": 0.02, "Cl28": -0.88}, "work_function_eV": {"clean": 4.1, "with_it": 3.91}, "d_band_centre_of_the_bonded_atoms_when_clean_eV": -3.42, "largest_move_of_a_slab_atom_Å": 0.39, "wavenumbers_cm-1": "29 34 44 50 61 63 75 82 83 110 132 141 154 181 197 236 241 242 267 306 333 347 363 376 398 418 538 594 628 655 796 803 884 891 925 936 937 940 987 992 1033 1035 1122 1136 1148 1152 1176 1182 1241 1262 1299 1305 1341 1347 1358 1364 1375 1385 1418 1427 1430 1433 1441 1444 1447 1449 2608 2824 2849 2879 2909 2913 2915 2918 2928 2954 2956 2975 2982 2986 2988 2992 2994 3001", "structure_Å": "Al1 0.00 0.00 2.16; C2 0.89 0.76 3.75; H3 0.77 0.11 4.64; H4 0.38 1.71 3.98; C5 2.39 1.00 3.47; H6 2.48 1.51 2.49; C7 3.02 1.94 4.51; H8 2.94 1.50 5.52; H9 4.08 2.11 4.29; H10 2.50 2.91 4.53; C11 3.15 -0.32 3.40; H12 4.21 -0.16 3.14; H13 3.11 -0.85 4.36; H14 2.73 -1.00 2.64; C15 -2.82 1.46 2.23; H16 -3.19 0.42 2.23; H17 -2.01 1.49 2.99; C18 -3.92 2.42 2.71; H19 -4.49 2.78 1.81; C20 -3.35 3.66 3.37; H21 -4.13 4.39 3.62; H22 -2.61 4.16 2.72; H23 -2.84 3.39 4.31; C24 -4.95 1.72 3.61; H25 -4.46 1.32 4.51; H26 -5.42 0.87 3.08; H27 -5.75 2.41 3.92; Cl28 -1.19 -1.93 2.56; Cu(s) 0.03 0.36 -0.10; Al(s) -0.73 -2.07 0.13; Al(s) -2.07 1.78 0.37"}}, "notes": ["Whatever has over nine atoms other than H is in a wider cell than the rest. Each energy is taken against its own cell's clean slab.", "Another path has a saddle in rev-vdW-DF2, at +0.24 eV from this top.", "No barrier was sought between the gas and its adsorbed state.", "In RPBE the top lies below the reactants or the products, so the barrier is only the rise to the higher of those."], "run_times": ["a search for a fragment's poses with the learned potential PET-MAD (166 atoms): 1,314 s on 16 vCPUs (Intel Xeon).", "a search for a step's saddles with the learned potential PET-MAD (166 atoms): 4,062 s on 16 vCPUs (Intel Xeon).", "rev-vdW-DF2 search for a saddle and its ends in our DFT code, with the learned potential PET-MAD choosing the steps, 2 runs (166 atoms): 874 to 5,341 s each on 16 vCPUs (AMD EPYC, Intel Xeon).", "rev-vdW-DF2 relaxation of a slab in our DFT code (138 atoms): 83 s on 16 vCPUs (AMD EPYC).", "rev-vdW-DF2 single point on a slab in our DFT code, with a search for lower electronic states, 3 runs (138 to 166 atoms): 58 to 1,023 s each on 16 vCPUs (AMD EPYC, Intel Xeon).", "r²SCAN+rVV10 single point on a slab in our DFT code, with a search for lower electronic states, 2 runs (138 to 166 atoms): 311 to 516 s each on 16 vCPUs (AMD EPYC, Intel Xeon).", "optB88-vdW single point on a slab in our DFT code, with a search for lower electronic states, 2 runs (138 to 166 atoms): 116 to 238 s each on 16 vCPUs (AMD EPYC, Intel Xeon).", "RPBE single point on a slab in our DFT code, with a search for lower electronic states, 2 runs (138 to 166 atoms): 166 to 195 s each on 16 vCPUs (Intel Xeon).", "searches for saddles and their ends with a learned potential, and not DFT (166 atoms): 32 s on one shared H100.", "rev-vdW-DF2 force constants of an adsorbate by finite differences in our DFT code, 5 runs (166 atoms): 1,302 to 4,320 s each on 16 vCPUs (Intel Xeon)."]}